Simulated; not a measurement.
{"film": "amorphous In–Zn oxide (In:Zn = 1:5)", "defect": "one H in an oxygen vacancy", "method": "Plane-wave PAW DFT in VASP 6.6.1, with the potentials In_d, Ga_d_GW, Zn, O and H, at 450 eV, in a periodic amorphous cell of about 72 metal atoms, made self-consistent at the one k-point (¼, ¼, ¼). Each run begins with a rough one in PBEsol, which in a charged cell gives a BRMIX warning, as it starts from neutral atoms. Every run is a single point at a structure that r²SCAN relaxed in our DFT code, in a cell that a learned potential had quenched. A defect's structure is a minimum from a search about one site. It needn't be the lowest there, nor its charge the stable one. The cell has one defect for about 100 O, and a uniform background cancels any charge. Its O are matched to the perfect film's by the least movement, which also names any vacant site, and a distance from the defect is from the nearest of that site and its H. r²SCAN and LAK are meta-GGAs, and HSE06 is a screened hybrid. A shift is a core electron's binding energy, as XPS sees it, less its element's mean in the perfect cell. An initial-state shift has no hole, and is that of the depth of r²SCAN's 1s level, for the metals too. A shift with the hole comes from the cost in total energy of taking an electron from one atom's O 1s, In 3d, Ga 2p or Zn 2p shell and out of the cell, while the valence electrons relax, without spin, and the atoms and the other core electrons are held. That cost less the 1s level's depth is set against its mean over eight O, or two atoms of that metal, drawn at random from the perfect cell, and the difference is added to the initial-state shift. A defect's cell is aligned with the perfect one on the levels of the half of the atoms that lie furthest from the defect. The atoms described are any hydroxyl's O, the nearest metal to any H on metal and, where electrons are trapped, the nearby metal or pair of metals whose spheres gain most s electrons in r²SCAN. Beside an H, those must also match the metals that hold the electrons in our DFT code. If that leaves no O or no metal, the most changed one is added, which is that within 4 Å whose 1s level the defect moves most, up or down. In, Ga and Zn count as bonded to O within 2.65, 2.35 and 2.5 Å, and to H within 2.45, 2.2 and 2.25, and H to O within 1.3.", "film's_making": "The film is modelled by 6 cubic, periodic and stoichiometric cells of 150 atoms, with no surface and no hydrogen of their own. A learned potential cooled each from a melt, at 30 K/ps from 1,900 to 700 K, at no pressure. Most compositions were cooled more slowly, but those like this one then tend to crystallise. 2 more of this film's cells were dropped for beginning to crystallise. r²SCAN relaxed the cells to zero pressure, though a cube keeps a shear stress of about 1 GPa, and aged them: it put a vacancy (neutral, and +2) or a proton at each O, or a hydride beside each metal atom, relaxed, undid that and relaxed again, and kept any form that was over 0.04 eV lower with no O–O or metal–metal bond. A wider search can still find lower ones. A sputtered or ALD film isn't made so, and its structure may differ.", "known_errors": "An initial-state shift can have the wrong sign beside a defect: in our first 450 or so defects, r²SCAN's hole added 0.4 to 1.0 eV at a hydroxyl, and took 0.3 to 1.0 eV from a metal with trapped electrons, 0.2 ± 0.1 from a hydride's metal and 0.1 ± 0.2 from an O beside a vacancy. Beside a charged defect that was alone, with no free carriers, the shifts would be roughly 0.2 eV higher for each positive charge and lower for each negative one, which can be 100% of them, and that isn't added. The few drawn atoms leave the zero of the shifts with a hole unsure by about 0.04 eV, or 8% of a shift of 0.5 eV. In five defects' cells, a cutoff of 600 eV or four k-points moved r²SCAN's shifts by at most 0.01 eV, or 2% of their mean size. Between gases, such shifts were within about 5% of those of PySCF with all electrons, though each metal had only two or three gases. No larger cell was tried, and no second code has repeated a film.", "lab_check": "Against hydroxyls' measured O 1s shifts in eight crystalline hydroxides and oxyhydroxides, r²SCAN's were 14% (0.16 eV) off on average, mostly too small, which passes our bar of 25%. LAK's and HSE06's were 12% off. In amorphous InGaZnO₄, ZnGa₂O₄ and ZnAl₂O₄, seven separations of O 1s from a metal's line, less the same in that metal's own oxide, were 92% (0.23 eV) off in r²SCAN, which misses that bar, though the sources themselves scatter by 0.1 to 0.3 eV. The shifts of metal–metal bonds in GaSe and InSe had the right sign and were 33% too small, but are too few for a test. No shift at a vacancy or a hydride was checked.", "series": "XPS shifts: single H atoms in oxygen vacancies in amorphous In–Zn oxide (In:Zn = 1:5)", "cell": {"name": "cell 1, site 129", "atoms_with_no_defect": "In12 Zn60 O78", "side_Å": 12.31, "film's_density_g/cm³": 5.92}, "charge": "+1", "hydrogen_is": "H on metal", "metals_about_the_vacant_site_in_the_perfect_film": "Zn4", "atoms_within_4_Å_of_the_defect_or_described_below,_by_their_numbers_in_this_cell,_xyz_in_Å": "the vacant site: 0.47 0.31 0.53; H 149: 0.00 0.00 0.00; Zn 20: -1.25 0.92 -0.60; Zn 67: 0.07 -1.81 0.09; Zn 56: 2.32 0.03 -0.24; O 146: 2.44 1.91 0.44; O 93: 2.02 -1.79 0.41; Zn 46: 2.03 1.46 2.31; O 117: -1.37 1.62 2.28; O 124: -2.39 -0.49 -1.49; O 103: -1.65 -2.31 0.80; O 73: 1.99 0.03 -2.19; O 79: -0.53 2.14 -2.04; O 81: 2.44 -0.25 3.06; O 125: 0.28 -2.92 -1.64; Zn 17: 0.65 1.04 -3.18; Zn 18: -1.46 -1.60 -2.67; O 75: -2.88 1.91 -0.16; O 91: 0.22 -2.20 3.01; Zn 31: 1.45 -1.79 -2.78; Zn 51: 2.28 -2.28 2.30; Zn 30: -1.85 3.09 1.12; Zn 50: -3.14 -1.88 -0.30; O 72: -0.11 -0.74 -3.70; Zn 43: 2.76 2.62 -1.43; Zn 19: -1.73 -2.00 2.85; Zn 21: 0.94 -0.90 4.23; Zn 39: -0.53 2.25 3.82", "about_this_form": ["The film doesn't go back once this defect is undone, so its changes include a lasting rearrangement."], "atoms": [{"line": "O 1s of atom 125", "is": "the most changed O within 4 Å", "neighbours_(and_how_many_O_each_metal_has)": "Zn at 1.99 Å (4 O), Zn at 2.03 Å (4 O), Zn at 2.06 Å (3 O), Zn at 2.15 Å (4 O), Zn at 2.41 Å (4 O)", "from_the_defect_Å": 3.36, "in_the_perfect_film": "Zn at 1.94 Å (4 O), Zn at 1.96 Å (4 O), Zn at 2.01 Å (4 O), Zn at 2.14 Å (4 O)", "moved_from_there_Å": 0.24, "initial-state_shift_in_r²SCAN_eV": 0.33, "of_which_the_change_from_the_perfect_film_eV": 0.44, "shift_with_the_hole_eV": {"r²SCAN": 0.16, "LAK": 0.15, "HSE06": 0.18}}, {"line": "Zn 2p of atom 20", "is": "the nearest metal to an H on metal", "neighbours": "O at 1.96, 2.02 and 2.03 Å; H at 1.66 Å; nearest metal Zn at 2.83 Å", "from_the_defect_Å": 1.66, "in_the_perfect_film": "O at 2.00, 2.00, 2.02 and 2.05 Å; nearest metal Zn at 2.76 Å", "moved_from_there_Å": 0.19, "initial-state_shift_in_r²SCAN_eV": 0.56, "of_which_the_change_from_the_perfect_film_eV": 0.49, "shift_with_the_hole_eV": {"r²SCAN": 0.3, "LAK": 0.31, "HSE06": 0.32}}], "other_atoms_within_4_Å": {"columns": "the atom (and its neighbours), its distance from the defect in Å, its initial-state shift in r²SCAN, and the change in that from the perfect film, in eV", "rows": ["Zn 67 (3 O and 1 H, was 4 O) 1.81 0.74 0.46", "Zn 56 (4 O, was 5 O) 2.03 0.39 0.23", "O 146 (Zn4, was Zn5) 2.54 0.95 0.36", "O 93 (Zn4, was Zn5) 2.62 0.16 -0.04", "Zn 46 (3 O, was 4 O) 2.64 1.21 0.78", "O 117 (Zn3) 2.86 -0.45 0.29", "O 124 (InZn3) 2.86 0.20 0.19", "O 103 (Zn4) 2.95 0.28 0.21", "O 73 (Zn4) 2.96 0.15 0.03", "O 79 (InZn3) 3.01 0.32 0.02", "O 81 (InZn3) 3.25 0.32 -0.02", "Zn 17 (4 O) 3.41 0.15 0.07", "Zn 18 (4 O) 3.44 0.32 0.36", "O 75 (InZn3) 3.46 -0.41 0.14", "O 91 (InZn3) 3.54 -0.08 -0.28", "Zn 31 (4 O) 3.61 0.21 0.06", "Zn 51 (5 O, was 4 O) 3.62 -0.04 -0.31", "Zn 30 (4 O) 3.66 0.00 0.12", "Zn 50 (4 O) 3.67 0.23 0.25", "O 72 (InZn3) 3.78 0.04 0.10", "Zn 43 (4 O) 3.80 1.14 0.19", "Zn 19 (4 O) 3.89 0.13 -0.06", "Zn 21 (4 O) 3.92 0.05 -0.16", "Zn 39 (4 O) 3.95 -0.22 0.37"]}, "initial-state_shifts_in_r²SCAN_of_the_cell's_77_O": {"mean_change_from_the_perfect_film_of_the_12_within_4_Å_eV": 0.12, "greatest_eV": {"here": 1.03, "at_the_same_sites_in_the_perfect_film": 1.0}, "number_over_+0.8_eV": {"here": 2, "at_the_same_sites_in_the_perfect_film": 1}}, "rough_addition_to_the_shifts_beside_the_defect_if_it_were_alone,_with_no_background_or_free_carriers,_as_a_point_charge_in_the_film's_calculated_static_permittivity_eV": 0.22, "mean_seconds_for_one_hole_on_16_vCPUs,_with_the_last_two_starting_from_r²SCAN's_orbitals": {"the start in PBEsol": 198, "r²SCAN": 290, "LAK": 364, "HSE06": 2191}, "run_times": ["r²SCAN ground state, with core levels and field gradients, in VASP, 2 runs (150 atoms): 379 to 479 s each on 16 vCPUs (AMD EPYC, Intel Xeon).", "single points with a core hole in r²SCAN, then LAK, then HSE06, in VASP, 2 runs (150 atoms): 2,584 to 3,505 s each on 16 vCPUs (Intel Xeon).", "LAK ground state, with core levels and field gradients, in VASP (150 atoms): 631 s on 16 vCPUs (Intel Xeon).", "HSE06 ground state, with core levels and field gradients, in VASP (150 atoms): 1,804 s on 16 vCPUs (Intel Xeon)."]}